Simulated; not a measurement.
{"formula": "Ag3ZnF6", "space_group": "P2_1/c", "property": "lattice thermal conductivity", "of": {"temperature_K": 600}, "method": {"name": "the phonons' Boltzmann equation with three-phonon, four-phonon and isotope scattering but none by spins, and wave-like tunnelling between branches, on forces from r²SCAN", "program": "The DFT code, phono3py 4.13 and FourPhonon 1.3, with our own scripts for the force constants", "known_error": "In our tests near 300 K, some in PBEsol, crystals that were too anharmonic for this method or had imaginary modes came out at 0.3 to 4 times the measured value."}, "notes": ["The crystal is taken as perfectly ordered, and any mixing of its elements on one kind of site, as in a solid solution, would usually lower the conductivity, and greatly if their masses differ widely.", "An element's sites are numbered in the order in which the structure lists them.", "Wavevectors q are in the reciprocal axes of the conventional cell.", "The remaining notes are on the crystal's structure and ground state.", "r²SCAN can choose the wrong magnetic order, or give one to a crystal that really has none."], "caution": "Some of these results are doubtful; see the notes after them.", "structure": {"cell": {"a": 5.454, "b": 5.71, "c": 10.047, "beta": 119.99}, "sites": [["Ag", "2a", 0, 0, 0], ["Ag", "4e", 0.2711, 0.0609, 0.7555], ["Zn", "2d", 0.5, 0, 0.5], ["F", "4e", 0.1838, 0.035, 0.2884], ["F", "4e", 0.2596, 0.6974, 0.0635], ["F", "4e", 0.373, 0.203, 0.0629]], "relaxed_in": "r²SCAN", "starting_structure": "a calculated one from the Alexandria database"}, "values": {"conductivity_W_per_m_K": null}, "ground_state": {"method": "r²SCAN", "program": "dft", "energy_above_hull_meV_per_atom": 15, "magnetic_order": "antiferromagnetic"}, "notes_on_the_results": {"notes": ["The conductivity isn't settled, since in displacements as large as thermal motion's at 600 K the cubic forces are 42.1% of the harmonic ones, and we trust force constants of the lattice at rest only up to 30%. The fitted force constants give no imaginary phonon.", "Its phonons' widths are on average 29.1% of their frequencies, counting none as over 100%, where we trust this perturbation theory only up to 8%. The solution itself came to 0.75 W/(m K), as a mean over directions. That and the figures below may be far off, and count as no values. In our tests, crystals that were too anharmonic mostly came out at 0.4 to 0.9 times their measured conductivities, but CuI at 4 times. The force constants were fitted to the forces in 36 randomly displaced supercells, with Born charges found by perturbation theory with PBEsol+U, on the crystal as relaxed in that, with a U of 5 eV on Ag.", "By direction, the solution came to 0.81 W/(m K) along a, 0.87 along b and 0.56 along c, and its principal values are 0.55, 0.84 and 0.87. The lowest lies 13° from c.", "The forces are those of the antiferromagnetic state that was calculated, at 0 K. Its spins then have less symmetry than the crystal, so the fit averages the force constants over their domains, and misses the harmonic forces by 0.8%. Heat that the spins carry is left out, and so is their scattering of phonons. That scattering would lower the lattice's part, above all where the spins are disordered. In our test at 300 K, MnF₂, MnO and MnTe, and NiO and Fe₂O₃ with a U, came out at 0.7 to 1.4 times their measured conductivities, but Cr₂O₃ at 3.4 times.", "The heat capacity is 2.99 MJ/(m³ K). In displacements as large as classical thermal motion's, the cubic forces are 42% of the harmonic ones. The strongest bonds set that figure, which says little of a loosely held atom. Over all the modes, most of which carry little heat, the phonons' widths are on average 29.1% of their frequencies. Four-phonon collisions make 29% of the scattering of those that carry the heat.", "Half of the heat is carried by phonons below 37 cm⁻¹, and nine tenths below 335, in a spectrum that reaches 468. Half is carried by free paths of over 1.1 nm, in modes that hold 1.5% of the heat capacity. Half is carried by phonons that are faster than 1.5 km/s, and half by those that live longer than 0.82 ps. These medians follow whichever modes still carry the heat, so more scattering can raise them.", "By frequency, in steps of 50 cm⁻¹ from zero, the shares of the heat are 60, 14, 5, 3, 2, 3, 6 and 5%, with 2% above 400. By branch, counted from the lowest at each wavevector, the first 6 carry 24, 19, 10, 6, 2 and 1%, and the other 54 together 38%.", "These are the 8 modes with the largest shares of the heat on this mesh of 315 wavevectors, each with its number of equivalent wavevectors, its frequency, speed and lifetime, and their joint share: branch 1 at q = (0, 0, 1/5), ×2, 11 cm⁻¹, 1.9 km/s, 11 ps, 3.1%; branch 3 at q = (1/9, 0, −1/5), ×2, 26 cm⁻¹, 3.2 km/s, 3.4 ps, 2.7%; branch 3 at q = (0, 0, 1/5), ×2, 28 cm⁻¹, 3.5 km/s, 2.8 ps, 2.5%; branch 2 at q = (0, 1/7, 0), ×2, 18 cm⁻¹, 1.9 km/s, 5.8 ps, 2.0%; branch 2 at q = (1/9, 1/7, −1/5), ×4, 21 cm⁻¹, 1.8 km/s, 4.0 ps, 2.0%; branch 2 at q = (0, 0, 1/5), ×2, 12 cm⁻¹, 1.8 km/s, 8.2 ps, 1.9%; branch 2 at q = (1/9, 0, −1/5), ×2, 14 cm⁻¹, 1.8 km/s, 7.7 ps, 1.8%; branch 1 at q = (1/9, 1/7, −1/5), ×4, 15 cm⁻¹, 1.5 km/s, 5.3 ps, 1.6%. The modes nearest Γ also stand for the longer waves that the mesh misses, so their shares, and those of the lowest frequencies, depend on the mesh. The four-phonon rates are sampled at random, so the lifetime and share of a mode that is scattered mostly that way can be far off.", "It would be 12% higher without four-phonon scattering, the same with one isotope of each element, and the same by relaxation times, which treat every collision as resisting the flow. Tunnelling between modes gives 71% of it, or 0.53 W/(m K), which is left out of the shares of the heat above. Our own correction for the longest sound waves, which phono3py's mesh samples poorly, gives 4% of the conductivity. In grains of 100 nm, whose walls scatter every phonon, it is 0.74 W/(m K), or 99% as much. That includes 0.53 W/(m K) of tunnelling, which was calculated again with the walls' scattering added to the modes' widths. Of the heat in those grains, tunnelling aside, half is carried below 39 cm⁻¹ and nine tenths below 338, and the lowest three branches carry 51%. With tunnelling, the conductivity within such a grain is 0.80 W/(m K) along a, 0.86 along b and 0.56 along c. Tunnelling isn't calculated again for the mean values without four-phonon scattering and with one isotope of each element, but is held at 0.53 W/(m K).", "By the fitted force constants, the lowest optical mode at Γ is 38 cm⁻¹, with 72% of its kinetic energy on Ag (52% on Ag2 and 20% on Ag1), 16% on F and 12% on Zn; and the lowest mode of the waves that double the cell, at q = (1/2, 0, 0), is 8 cm⁻¹, with 70% of its kinetic energy on Ag (53% on Ag2 and 17% on Ag1) and 30% on F (15% on F1). Under 40 cm⁻¹ the fit can be off by tens of cm⁻¹, and can hide a weak instability. A mode can be low because its atoms are heavy, so these shares needn't show which atom is held most loosely.", "At 600 K its phonons are strongly damped. Heat then also shifts their frequencies, which is left out, and can change the value by a third or more.", "In its harmonic spectrum, by frozen waves, a mode at Γ or on the zone's boundary is too soft, beside the calculation's noise, to be sure of its frequency or that it's real.", "The remaining notes are on the crystal's structure and ground state.", "Without a U, the gap in r²SCAN of a compound with moments on an open d shell can be several times too narrow."]}, "run_times": {"this_property": ["Drawing of randomly displaced supercells: 2 s on 4 vCPUs (AMD EPYC).", "r²SCAN single point, 39 runs (spin-polarised): from 2.5 min (120 atoms, 12 k-points) to 18 min (200 atoms, 24 k-points) on 16 vCPUs, summing to 5.2 h.", "r²SCAN single point (200 atoms, 24 k-points, spin-polarised): 19 min on 32 vCPUs (Intel Xeon).", "PBEsol+U single point, 3 runs (40 atoms, spin-polarised): from 17 s (24 k-points) to 54 s (84 k-points) on 16 vCPUs (AMD EPYC), summing to 89 s.", "PBEsol+U search for the lowest filling of the orbitals (40 atoms, 6 k-points, spin-polarised, light settings): 35 s on 4 vCPUs (AMD EPYC).", "PBEsol+U relaxation (40 atoms, 36 k-points, spin-polarised, 8 steps): 57 s on 16 vCPUs (AMD EPYC).", "PBEsol+U single point with band energies, 3 runs (40 atoms, 84 k-points, spin-polarised): from 85 s (bands at 27 k-points) to 2.0 min (bands at 47 k-points) on 16 vCPUs, summing to 5.0 min.", "PBEsol+U DFPT permittivity and Born charges with their ground state (40 atoms, 54 k-points, further k-points of its own for the field's response, spin-polarised): 3.1 min on 16 vCPUs (AMD EPYC).", "phono3py and FourPhonon, phonon Boltzmann transport with three-phonon scattering and randomly sampled four-phonon processes, after a fit of force constants to given forces (20 atoms, 315 three-phonon q-points): 7.5 min on 16 vCPUs (AMD EPYC).", "Together these used 99 vCPU-hours."]}}